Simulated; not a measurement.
{"formula": "EuIrGe3", "space_group": "I4mm", "property": "relaxed structure and ground state", "method": {"name": "BEEF-vdW", "program": "VASP 6.6.1", "in_general": "The crystal is relaxed with density functional theory in VASP, a plane-wave PAW code, using BEEF-vdW, a nonlocal van der Waals functional that was trained on molecules, solids and surfaces, with spin. DFT starts from a learned potential's guess (PET-MAD or PET-OMat) where that lies near the starting structure, and from the starting structure too where the guess goes far. A few collinear magnetic orders are tried wherever a moment survives, and the relaxation keeps the starting symmetry unless such an order lowers it. All this is at 0 K, for perfectly ordered crystals, without zero-point energy, spin–orbit coupling or a Hubbard U. VASP gives the energies, forces and stresses, and our own optimiser moves the atoms and the cell, with the stress corrected for the finite cutoff."}, "notes": ["Eu's 4f electrons are in the valence. Functionals often place such levels poorly, and we haven't tested BEEF-vdW on them."], "structure": {"cell": {"a": 4.491, "c": 10.165}, "sites": [["Eu", "2a", 0, 0, 0], ["Ir", "2a", 0, 0, 0.3479], ["Ge", "2a", 0, 0, 0.5853], ["Ge", "4b", 0, 0.5, 0.243]], "relaxed_in": "BEEF-vdW", "starting_structure": "a calculated one from the Materials Project", "before_relaxation": {"space_group": "I4mm", "cell": {"a": 4.472, "c": 10.135}, "sites": [["Eu", "2a", 0, 0, 0], ["Ir", "2a", 0, 0, 0.3474], ["Ge", "2a", 0, 0, 0.584], ["Ge", "4b", 0, 0.5, 0.2447]]}}, "values": {"volume_Å3_per_atom": 20.5, "density_g_per_cm3": 9.11, "formation_energy_eV_per_atom": -0.539, "band_gap_eV": 0.0, "magnetic_order": "antiferromagnetic", "net_spin_moment_μB_per_formula_unit": 0.0, "largest_atomic_spin_moment_μB": 6.78}, "notes_on_the_results": {"notes": ["Relaxed EuIrGe₃: space group I4mm, 5 atoms in the primitive cell, 20.50 Å³ per atom, 9.11 g/cm³", "Neighbours: Eu has 12 Ge (4 at 3.29, 4 at 3.34 and 4 at 3.44 Å) and 5 Ir (4 at 3.53 and 1 at 3.54 Å). Ir has 5 Ge (1 at 2.41 and 4 at 2.49 Å) and 5 Eu (4 at 3.53 and 1 at 3.54 Å). Ge1 has 1 Ir at 2.41 Å, 4 Ge at 2.76 Å and 4 Eu at 3.29 Å. Ge2 has 2 Ir at 2.49 Å (129° apart), 2 Ge at 2.76 Å and 4 Eu (2 at 3.34 and 2 at 3.44 Å) [4 more Ge at 3.18 Å].", "Formation energy: −0.539 eV per atom, from distorted bcc Eu (space group Cmme, antiferromagnetic in BEEF-vdW), fcc Ir (space group Fm-3m) and Ge (space group Fd-3m).", "Magnetism: undecided, since the lowest states are too close to rank with confidence. One has a net moment of 6.8 μB per formula unit, and the results here are for another, which is antiferromagnetic, with no net moment. Spins are opposed in half of the Eu–Eu pairs at 4.49 Å and in half at 5.99 Å. The spins form alternating (101) layers, 4.1 Å apart. The moments within atomic spheres, whose radii are about 0.4 of each atom's shortest bond and so grow with it, are Eu ±6.78 μB.", "This is the lowest state found from four collinear starts. On the structure relaxed from parallel spins, rougher runs with fewer k-points give the states these energies in meV per Eu, by the share of Eu–Eu pairs that are opposed: this order (half at 4.48 Å and half at 6.00 Å), −7.2; none at 4.48 Å and all at 6.00 Å, −3.3; all at 4.48 Å and half at 6.00 Å, −3.1; parallel, 0. With each relaxed and with the full k-points, this state lies 5.8 meV per Eu below parallel spins.", "Band gap (BEEF-vdW): none, so it is a metal. The density of states at the Fermi level, averaged over about 0.1 eV, is 0.45 per eV per atom."]}, "run_times": {"this_calculation": ["VASP, BEEF-vdW single point, 8 runs (spin-polarised): from 44 s (5 atoms, 75 k-points, light settings) to 13 min (10 atoms, 256 k-points) on 16 vCPUs, summing to 40 min.", "The learned potential PET-OMat, finite-difference Hessian to precondition DFT's relaxation, 3 runs: from 7 s (5 atoms) to 10 s (10 atoms) on 4 vCPUs (AMD EPYC), summing to 25 s.", "VASP, BEEF-vdW relaxation, 3 runs (spin-polarised): from 3.4 min (5 atoms, 200 k-points, 4 steps) to 40 min (10 atoms, 256 k-points, 5 steps) on 16 vCPUs, summing to 51 min.", "VASP, BEEF-vdW single point with band energies (10 atoms, 256 k-points, bands at 164 k-points, spin-polarised): 43 min on 16 vCPUs (AMD EPYC).", "Together these used 36 vCPU-hours."]}}